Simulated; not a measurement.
{"formula": "Zr3TaCo8", "space_group": "R3m", "property": "magnetic moments under pressure", "method": {"name": "r²SCAN, from cells of slightly less and more volume with the shape and atoms relaxed, at 0 K", "program": "dft", "known_error": "In our tests of r²SCAN on three strongly magnetic metals, the net moment's fall with pressure was within 12% of the measured one in two of them, but three times too small in YFe₂, and in 29 crystals whose d ln m/d ln V was 1 or more, another meta-GGA found no magnetic order in half, and typically differed by a factor of two in the rest."}, "notes": ["The values leave out spin–orbit coupling.", "The remaining notes are on the crystal's structure and ground state.", "r²SCAN puts the magnetic metals Cr, Fe and Co too low in energy beside many of their compounds, so one that has been made can seem unstable, most of all where that element is among its competing phases.", "r²SCAN can give a metal moments that are too large, or that the real one lacks, and can choose the wrong order."], "structure": {"cell": {"a": 4.877, "c": 23.876}, "sites": [["Zr", "3a", 0, 0, 0], ["Zr", "3a", 0, 0, 0.1266], ["Zr", "3a", 0, 0, 0.5047], ["Ta", "3a", 0, 0, 0.6292], ["Co", "3a", 0, 0, 0.3142], ["Co", "3a", 0, 0, 0.8145], ["Co", "9b", 0.1662, 0.8338, 0.8987], ["Co", "9b", 0.1673, 0.8327, 0.397]], "relaxed_in": "r²SCAN", "starting_structure": "a calculated one, made by putting other elements into a structure from the Materials Project or the Crystallography Open Database and relaxing it with the learned potential PET-OMat"}, "values": {"log_moment_slope_with_log_volume": 1.7, "hydrostatic_bulk_modulus_GPa": 181}, "ground_state": {"method": "r²SCAN", "program": "dft", "energy_above_hull_meV_per_atom": 66, "magnetic_order": "ferromagnetic"}, "notes_on_the_results": {"notes": ["With 2% less and more volume (steps of 0.02 in ln V), and the shape and atoms relaxed, in the same magnetic order, the pressure changes by +3.78 and −3.44 GPa, which is a bulk modulus of 181 GPa. Each 1% of volume changes a by 0.34% and c by 0.33%.", "The integral of the spin density's size, which is 1.14 μB per atom, changes by −3.38% when squeezed and by +3.44% when stretched, so d ln m/d ln V is 1.70. The net moment changes by −0.098 and +0.100 μB per formula unit."]}, "run_times": {"this_property": ["r²SCAN relaxation in a fixed cell, 5 runs (12 atoms, 500 k-points, spin-polarised): from 62 s (2 steps) to 1.8 min (5 steps) on 16 vCPUs (Intel Xeon), summing to 6.5 min."]}}